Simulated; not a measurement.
{"formula": "Sr2LaWO6", "space_group": "P-1", "property": "Bader charges", "method": {"name": "r²SCAN+U (U = 3 eV on W), with Bader's analysis of the density", "program": "our DFT code", "known_error": "In our tests on over 100 crystals, our DFT code's and VASP's mean charges of an element differed by 0.01 e in the median, and by about 0.3 e at most, in perchlorates, where our DFT code's match a calculation with all the electrons."}, "notes": ["Sites are numbered by element in the order of the structure's list, and are given only where an element's atoms differ by 0.05 e or more.", "A Bader charge is not an oxidation state: in a salt it's usually smaller, and in an alloy it also counts how the atoms share the space.", "Our own script averages the atoms' charges, and gives any maximum of the density on a bond between two like atoms of a non-metal or metalloid to those atoms.", "The values leave out spin–orbit coupling.", "The remaining notes are on the crystal's structure and ground state.", "The gap in r²SCAN+U may be too narrow, but a U on Mo or W can also open a gap in a crystal that is really a metal.", "The magnetic orders were compared without spin–orbit coupling, which is strong on W, and can change which is lowest.", "r²SCAN+U can choose the wrong magnetic order, or give one to a crystal that really has none."], "caution": "The crystal's structure or ground state is in some doubt; see the notes after the results.", "structure": {"cell": {"a": 5.881, "b": 6.056, "c": 8.432, "alpha": 90.45, "beta": 90.82, "gamma": 89.92}, "sites": [["Sr", "2i", 0.011, 0.5451, 0.7623], ["Sr", "2i", 0.4854, 0.055, 0.7606], ["La", "1a", 0, 0, 0], ["La", "1h", 0.5, 0.5, 0.5], ["W", "1b", 0, 0, 0.5], ["W", "1e", 0.5, 0.5, 0], ["O", "2i", 0.1, 0.0364, 0.2844], ["O", "2i", 0.169, 0.264, 0.5606], ["O", "2i", 0.2141, 0.3154, 0.9589], ["O", "2i", 0.265, 0.8239, 0.5506], ["O", "2i", 0.3231, 0.7795, 0.9481], ["O", "2i", 0.4016, 0.5396, 0.2362]], "relaxed_in": "r²SCAN+U (U = 3 eV on W)", "starting_structure": "a calculated one from the Alexandria database"}, "values": {"mean_charges_e": {"Sr": 1.61, "La": 2.08, "W": 2.85, "O": -1.36}, "charges_of_unlike_sites_e": {"W1": 3.21, "W2": 2.49, "O1": -1.33, "O2": -1.33, "O3": -1.39, "O4": -1.32, "O5": -1.39, "O6": -1.39}, "mean_basin_volumes_Å3": {"Sr": 16.9, "La": 18.2, "W": 9.8, "O": 14.7}}, "ground_state": {"method": "r²SCAN+U", "program": "our DFT code", "energy_above_hull_meV_per_atom": 84, "magnetic_order": "antiferromagnetic"}, "notes_on_the_results": {"notes": ["The remaining notes are on the crystal's structure and ground state.", "The lowest calculated mixture of competing phases rests on the fitted energy of W, with which that metal's compounds are usually off by 0.1 eV for each of its atoms, and seldom by over 0.3. Alloys and other metal-rich compounds of W are left out in r²SCAN+U, and one of them might lower the mixture.", "The ground state's band edges weren't searched for again with spin–orbit coupling, so its gap with that may be too wide."]}, "run_times": {"this_property": ["Our DFT code, r²SCAN+U single point with Bader charges (40 atoms, 72 k-points, spin-polarised): 2.2 min on 16 vCPUs (AMD EPYC)."]}}